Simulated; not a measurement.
{"formula": "In", "space_group": "I4/mmm", "property": "dilute substitutional solute", "of": {"solute": "Si"}, "method": {"name": "r²SCAN supercell, relaxed in a fixed cell and corrected for its strain", "program": "dft", "known_error": "In pure non-magnetic metals, plain r²SCAN missed 22 measured heats of solution by 0.13 eV on average and up to 0.5, 32 changes of volume by 0.6 Å³ and up to 3.8, with transition metals' the worst, and 18 bindings with a vacancy by 0.07 eV and up to 0.2, and all three heats at saturation were 0.3 to 0.7 eV too high."}, "notes": ["One atom of Si took the place of one of In in a supercell of 48 atoms that repeats every 9.3 Å, and the atoms were relaxed in the fixed cell.", "No site between the atoms was calculated. Each relaxation kept its starting symmetry, so a lower form with less would have been missed. Zero-point motion and the entropy of vibrations are left out."], "structure": {"cell": {"a": 3.286, "c": 4.872}, "sites": [["In", "2a", 0, 0, 0]], "relaxed_in": "r²SCAN", "starting_structure": "a measured one from the Crystallography Open Database"}, "values": {"replaces": "In", "heat_of_solution_from_its_element_eV": 1.31, "heat_of_solution_at_saturation_eV": 1.31, "change_of_volume_Å3_per_solute_atom": -7.8, "strongest_binding_with_a_neighbouring_vacancy_eV": null}, "ground_state": {"method": "r²SCAN", "program": "dft", "energy_above_hull_meV_per_atom": 0, "magnetic_order": "none"}, "notes_on_the_results": {"notes": ["With a vacancy of In at 3.29 Å, a check fails. Of the 24 atoms over 5.7 Å away, it moves 18 by more than the 0.5 Å that is allowed. The largest such move is In's 1.30 Å, so the supercell may be too small for it, or the crystal unstable. With the atom put back, the supercell doesn't return to the crystal's state, but stays 0.23 eV above it. So any figure below for the binding energy is only as calculated, and doesn't count as a value.", "Its heat of solution is 1.31 eV, counted from Si (space group Fd-3m). None of the compounds of Si that were calculated would form first, so the heat at saturation is the same. The higher that is, the less dissolves.", "Relaxing moves the nearest atoms: 12 In by 0.11 Å inwards on average. By the cell's stress and the host's bulk modulus, each atom of Si would shrink the crystal by 7.8 Å³, or 30% of a mean atom's volume. No moment was put on the solute.", "Its binding energy with a vacancy of In at 3.29 Å is 0.14 eV, so they attract. There the Si moves 0.88 Å towards the empty site, which is 27% of the way. With other neighbours it is 0.06 eV for In at 3.37 Å. Each is counted from the solute and the vacancy in cells of their own, with every cell corrected for its strain."]}, "run_times": {"this_property": ["Choice of a supercell: 3 s on 16 vCPUs (Intel Xeon).", "r²SCAN single point, 3 runs (1 atom, 6,144 k-points): 31 to 36 s each on 4 vCPUs (AMD EPYC), summing to 1.7 min.", "r²SCAN single point, 6 runs (128 k-points): from 45 s (47 atoms) to 3.0 min (48 atoms) on 16 vCPUs (AMD EPYC), summing to 11 min.", "r²SCAN relaxation in a fixed cell, 8 runs (18 k-points): from 22 s (48 atoms, 4 steps) to 4.4 min (47 atoms, 24 steps) on 16 vCPUs (AMD EPYC), summing to 12 min.", "Together these used 6.2 vCPU-hours.", "Its runs, timed or not, include those on the perfect crystal, but not any shared ones behind its elements' energies and its competing phases."]}}